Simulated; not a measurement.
{"formula": "TaCo2", "space_group": "Fd-3m", "property": "relaxed structure and ground state", "method": {"name": "RPBE", "program": "dft", "in_general": "The crystal is relaxed with density functional theory in a plane-wave PAW code, using RPBE, a GGA functional, with spin. DFT starts from a learned potential's guess (PET-MAD or PET-OMat) where that lies near the starting structure, and from the starting structure too where the guess goes far. A few collinear magnetic orders are tried wherever a moment survives, and the relaxation keeps the starting symmetry unless such an order lowers it. All this is at 0 K, for perfectly ordered crystals, without zero-point energy, spin–orbit coupling, a Hubbard U or long-range dispersion forces."}, "caution": "Some of these results are doubtful; see the notes after them.", "structure": {"origin_choice": 2, "cell": {"a": 6.771}, "sites": [["Ta", "8a", 0.125, 0.125, 0.125], ["Co", "16d", 0.5, 0.5, 0.5]], "relaxed_in": "RPBE", "starting_structure": "a measured one from the Crystallography Open Database", "before_relaxation": {"space_group": "Fd-3m", "origin_choice": 2, "cell": {"a": 6.71}, "sites": [["Ta", "8a", 0.125, 0.125, 0.125], ["Co", "16d", 0.5, 0.5, 0.5]]}}, "values": {"volume_Å3_per_atom": 12.94, "density_g_per_cm3": 12.79, "formation_energy_eV_per_atom": -0.196, "band_gap_eV": 0.0, "magnetic_order": "ferromagnetic", "net_spin_moment_μB_per_formula_unit": 0.75, "largest_atomic_spin_moment_μB": 0.43}, "measured": ["Measured at an unlisted temperature: a = 6.710 Å (Dopovidi Akademii Nauk Ukrains'koi RSR, Seriya A: Fiziko-Tekhnichni ta Matematichni Nauki, page 852, 1971; COD 1525074). The relaxed volume is 2.8% larger."], "notes_on_the_results": {"notes": ["Relaxed TaCo₂: space group Fd-3m, 6 atoms in the primitive cell, 12.94 Å³ per atom, 12.79 g/cm³", "Neighbours: Ta has 12 Co at 2.81 Å and 4 Ta at 2.93 Å. Co has 6 Co at 2.39 Å and 6 Ta at 2.81 Å [icosahedron].", "Formation energy: −0.196 eV per atom, from bcc Ta (space group Im-3m) and ferromagnetic hcp Co (space group P6_3/mmc).", "Magnetism: ferromagnetic, with a net moment of 0.75 μB per formula unit (μ₀M = 0.226 T). The moments within atomic spheres, whose radii are about 0.4 of each atom's shortest bond and so grow with it, are Ta −0.06, Co 0.43 μB. DFT often gives a metal weak moments that the real one lacks, so these may not be real.", "This is the lowest state found from seven collinear starts. On the structure relaxed from parallel spins, rougher runs with fewer k-points give the states these energies in meV per Co, by the share of Co–Co pairs that are opposed: parallel, 0; 1/4 at 2.39 Å (0.2 μB on Co), +6.0; no moments, +8.5. With the full k-points, and relaxed only where that promised a gain, the best other state lies 8.1 meV per Co higher.", "Band gap (RPBE): none, so it is a metal. The density of states at the Fermi level, averaged over about 0.1 eV, is 1.31 per eV per atom. Its spin polarisation is 33%, in favour of the minority spin."]}, "run_times": {"this_calculation": ["RPBE single point, 7 runs: from 3 s (6 atoms, 432 k-points, light settings) to 22 s (12 atoms, 216 k-points, spin-polarised, light settings) on 4 vCPUs, summing to 83 s.", "RPBE single point (12 atoms, 864 k-points, spin-polarised): 14 s on 16 vCPUs (AMD EPYC).", "RPBE relaxation (6 atoms, 8×8×8 k-mesh, spin-polarised, 6 steps): 18 s on 4 vCPUs (Intel Xeon).", "RPBE single point, 4 runs (spin-polarised, light settings): from 20 s (6 atoms, 432 k-points) to 3.1 min (12 atoms, 256 k-points) on 4 vCPUs, summing to 4.2 min.", "RPBE single point (6 atoms, 432 k-points, spin-polarised, light settings): 21 s on 16 vCPUs (AMD EPYC).", "RPBE single point with band energies (6 atoms, 12×12×12 k-mesh, bands at 108 k-points, spin-polarised): 20 s on 4 vCPUs (Intel Xeon).", "Together these used 34 vCPU-minutes."]}}